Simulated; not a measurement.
{"material": "amorphous Ge₆₀Ta₄₀ oxide", "nominal_atomic_percent": {"Ge": 18.75, "O": 68.75, "Ta": 12.5}, "how_its_cells_were_made": "The learned potential PET-MAD-S 1.6 cooled 6 melts of about 96 atoms (starting temperature 3800 to 4400 K) at 85 to 97 K/ps, with its pressure corrected to DFT's, to 45% of their starting temperature, and then to 300 K in a few ps. VASP, in r²SCAN+rVV10 without spin, then relaxed each glass's atoms and volume at 0 K. Springs kept the hot anions from pairing. So fast a quench leaves more disorder than a real glass has, and the composition may really crystallise or unmix.", "cell": "Number 1 of 6. One cell's values scatter about the glass's.", "atoms_in_the_cell": {"Ge": 19, "O": 68, "Ta": 12}, "structure": {"method": "A learned potential's quench, last relaxed in r²SCAN+rVV10 by our DFT code.", "cubic_cell_side_angstrom": 11.047, "positions_angstrom": {"Ge": [[10.09, 4.71, 10.6], [10.16, 7.71, 6.18], [1.07, 2.4, 2.43], [7.16, 10.91, 4.32], [9.57, 4.12, 2.59], [2.48, 7.46, 4.67], [8.47, 2.02, 8.95], [6.87, 10.45, 8.09], [7.52, 5.68, 4.35], [5.88, 2.99, 4.49], [4.68, 9.27, 3.05], [5.41, 3.06, 7.69], [0.19, 10.59, 1.31], [9.79, 10.69, 5.01], [7.93, 5.56, 9.49], [2.35, 7.12, 9.46], [1.4, 5.7, 1.0], [7.39, 7.44, 7.12], [3.29, 2.51, 0.05]], "O": [[6.08, 10.85, 9.6], [9.0, 7.98, 7.43], [4.15, 1.88, 8.1], [9.54, 8.12, 4.57], [5.18, 5.81, 0.86], [0.73, 4.42, 10.97], [4.53, 10.64, 2.04], [8.48, 7.61, 1.96], [9.06, 3.99, 9.29], [10.3, 5.83, 6.21], [4.96, 2.65, 5.96], [4.01, 6.66, 4.24], [4.81, 4.6, 8.14], [6.57, 5.99, 2.91], [2.69, 8.71, 5.96], [9.08, 4.45, 0.95], [1.02, 3.4, 6.87], [7.14, 4.11, 5.02], [8.69, 2.63, 2.76], [8.54, 1.89, 10.72], [6.47, 8.76, 7.79], [10.22, 1.28, 5.67], [0.89, 7.34, 3.97], [1.87, 8.73, 8.91], [7.06, 2.6, 7.99], [7.23, 5.91, 7.93], [10.95, 6.16, 1.75], [3.58, 4.14, 10.51], [5.78, 0.03, 6.78], [9.16, 5.5, 3.66], [2.22, 5.91, 5.73], [1.74, 1.81, 3.92], [11.03, 8.93, 1.96], [2.23, 1.56, 10.09], [0.25, 10.45, 4.06], [6.11, 9.53, 4.04], [1.57, 5.79, 8.62], [4.8, 1.71, 0.21], [10.12, 2.05, 8.3], [6.4, 1.41, 4.03], [10.66, 9.65, 6.32], [0.83, 10.21, 10.78], [3.0, 9.05, 3.59], [8.13, 10.45, 5.74], [0.23, 3.86, 2.9], [9.52, 6.27, 10.0], [1.8, 10.97, 2.07], [3.73, 10.22, 10.67], [8.73, 11.04, 3.45], [2.49, 2.84, 1.54], [8.34, 0.28, 8.35], [6.91, 0.63, 1.42], [2.73, 5.46, 2.1], [6.43, 9.18, 0.71], [10.9, 1.43, 1.59], [3.23, 10.45, 7.87], [7.13, 6.98, 5.44], [6.97, 6.86, 10.44], [3.85, 0.29, 4.76], [4.98, 7.76, 2.19], [4.88, 3.91, 3.37], [6.63, 4.43, 10.08], [1.88, 7.09, 0.07], [1.76, 0.33, 6.06], [4.09, 6.92, 9.4], [0.67, 7.62, 7.02], [9.5, 10.63, 0.91], [0.83, 0.08, 8.25]], "Ta": [[1.41, 9.48, 7.11], [2.08, 10.97, 3.95], [4.03, 0.6, 6.64], [8.66, 1.18, 1.41], [6.76, 7.43, 1.18], [0.95, 5.36, 6.88], [5.46, 10.92, 0.35], [4.96, 5.29, 9.98], [10.28, 7.56, 2.85], [0.34, 1.61, 7.05], [4.52, 5.69, 2.71], [2.24, 10.75, 9.75]]}}, "density": {"method": "The volume that VASP's r²SCAN+rVV10 gave after the learned potential's quench.", "known_error": "It was 4% from the measured density (root mean square) in 45 oxide glasses and dense films.", "g_per_cm3": 5.71}, "thermal_conductivity": {"method": "Calculated by the harmonic theory of Allen and Feldman, in r²SCAN+rVV10 without spin, by our plane-wave PAW DFT code. That relaxed the cell's atoms again at its volume, to 0.003 eV/Å, and found its force constants by perturbation theory, at 500 eV and Γ. They were interpolated to 4×4×4 wavevectors, with the long-ranged forces of the Born charges. A mode's diffusivity sums its couplings to the others by the heat flux, and we gave that sum's delta function a Gaussian's standard deviation of 1.1 meV, which is four spacings of the lower half of the modes. The modes have Bose–Einstein statistics, and the structure is frozen at every temperature. Anharmonicity, the long free paths of sound waves, any electrons' heat and a film's interfaces are left out.", "known_error": "It usually reads low, and it failed its check on films. For about 55 bulk oxide glasses at room temperature, it gave a median 0.8 of the measured value, and 0.65 to 1.1 for eight in ten. About a quarter of those were measured as diffusivities, which we multiplied by our own heat capacities. For 19 oxide and nitride films the median was 0.8 too, but that range was 0.5 to 1.6, and it predicted the changes between one laboratory's films no better than assuming none. In–Zn and In–Ga–Zn oxides read 0.45 to 0.75, and no oxide of Hf or Zr could be checked. Other temperatures are nearly unchecked, and the cold values can be much lower still, as Si₃N₄'s was at 100 K.", "at_300_k_w_per_m_k": 0.658, "along_x_y_and_z_at_300_k_w_per_m_k": [0.663, 0.673, 0.637], "by_temperature_w_per_m_k": {"100 K": 0.366, "150 K": 0.482, "200 K": 0.56, "250 K": 0.616, "300 K": 0.658, "400 K": 0.714, "500 K": 0.747, "600 K": 0.768}}, "dielectric_response": {"method": "Perturbation theory in r²SCAN+rVV10 by our DFT code, on a shifted 2×2×2 mesh, with the ions' part from the harmonic modes at Γ. One soft mode can dominate that part in a cell.", "known_error": "These weren't themselves checked against measurements. In 356 oxide cells both constants were a median 2% above those of a method in VASP, whose static constant erred by about 25% against measured oxides. That one was 1.6 to 1.8 times too high for five of nine films with much La or Zr, and only 0.4 to 0.6 of the four highest measured constants, those of Nb₂O₅, SrTa₂O₆, LaLuO₃ and a bismuth borate.", "electronic_dielectric_constant": 3.55, "static_dielectric_constant": 11.9, "mean_born_charges_e": {"Ge": 3.8, "O": -2.06, "Ta": 5.68}}, "run_times": ["r²SCAN+rVV10 relaxation, perturbation theory with a field and Allen–Feldman sums in our DFT code (99 atoms): 645 s on 16 vCPUs (AMD EPYC)."]}